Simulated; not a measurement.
{"formula": "TiGa3", "space_group": "Pm-3m", "property": "Bader charges", "method": {"name": "r²SCAN, with Bader's analysis of the density", "program": "our DFT code", "known_error": "In our tests on over 100 crystals, our DFT code's and VASP's mean charges of an element differed by 0.01 e in the median, and by about 0.3 e at most, in perchlorates, where our DFT code's match a calculation with all the electrons."}, "notes": ["A Bader charge is not an oxidation state: in a salt it's usually smaller, and in an alloy it also counts how the atoms share the space.", "Our own script averages the atoms' charges, and gives any maximum of the density on a bond between two like atoms of a non-metal or metalloid to those atoms.", "Electrons between the atoms, as in an electride, count as an atom's unless the density has a maximum there."], "values": {"mean_charges_e": {"Ti": 1.18, "Ga": -0.39}, "mean_basin_volumes_Å3": {"Ti": 11.2, "Ga": 16.8}}, "structure": {"cell": {"a": 3.951}, "sites": [["Ti", "1a", 0, 0, 0], ["Ga", "3c", 0, 0.5, 0.5]], "relaxed_in": "r²SCAN", "starting_structure": "a calculated one from the Alexandria database"}, "ground_state": {"method": "r²SCAN", "program": "our DFT code", "energy_above_hull_meV_per_atom": 72, "magnetic_order": "none"}, "notes_on_the_results": {"notes": ["The remaining notes are on the crystal's structure and ground state.", "The crystal lies 72 meV per atom above another structure of this formula, a measured one (COD 1533859) in space group I4/mmm."]}, "run_times": {"this_property": ["Our DFT code, r²SCAN single point with Bader charges (4 atoms, 3,456 k-points): 13 s on 4 vCPUs (Intel Xeon)."]}}